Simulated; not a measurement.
{"formula": "CrTaS4", "space_group": "P2/m", "property": "relaxed structure and formation energy", "method": {"name": "r²SCAN+rVV10", "program": "dft", "known_error": "On layered crystals in our tests, it missed measured formation enthalpies by 0.08 eV per atom and volumes by 1.9% on average. Its competing phases and elements may have used any of our builds. Put on one zero, their energies agreed within 0.13 meV per atom in nine of ten, but about one magnetic run in fifty ended in another state."}, "notes": ["A learned potential took the relaxation's first steps, and DFT finished it. No distortion of lower symmetry was looked for, except any that an order of spins or orbitals brings, so the crystal may be unstable against one.", "The values with spin–orbit coupling rest on a further run, with no atom moved and the spins started along c. All the others leave it out.", "The hull is built from a list of measured and predicted phases of these elements, in the same method. Most of those were relaxed by a learned potential and then loosely by DFT, which in a few left the potential's cell as it was.", "In our tests the cohesive energies of 22 transition metals missed by 0.4 eV per atom on average, and a compound carries its elements' errors in proportion.", "A label such as S1 counts that element's sites, in the structure's order.", "The formation energy is relative to antiferromagnetic bcc Cr, bcc Ta and orthorhombic S₈.", "r²SCAN+rVV10 can give a metal moments that are too large, or that the real one lacks, and can choose the wrong order."], "caution": "Some of these results are doubtful; see the notes after them.", "values": {"formation_energy_eV_per_atom": -1.072, "energy_above_hull_meV_per_atom": 12, "cohesive_energy_eV_per_atom": 5.14, "band_gap_eV": 0.0, "states_at_fermi_level_per_eV_per_atom": 0.05, "unenhanced_sommerfeld_coefficient_mJ_per_K2_per_mol_of_atoms": 0.11, "density_g_per_cm3": 5.03, "volume_Å3_per_atom": 19.86, "magnetic_order": "antiferromagnetic", "kind_of_order_is_decided_in_this_method": true, "net_moment_μB_per_formula_unit": 0.0, "formation_energy_with_spin_orbit_eV_per_atom": -1.07, "band_gap_with_spin_orbit_eV": 0.0, "states_at_fermi_level_with_spin_orbit_per_eV_per_atom": 0.04, "dimensions_of_bonding": 2, "is_polar": false, "nearest_neighbours_Å": {"Cr–S": 2.4, "Ta–S": 2.42}, "neighbours": {"Cr": "6 S (4 at 2.40 and 2 at 2.41 Å) [CrS₆ octahedron]", "Ta": "6 S (2 at 2.42 and 4 at 2.45 Å) [TaS₆ octahedron]", "S1": "1 Cr at 2.41 Å and 2 Ta at 2.45 Å", "S2": "2 Cr at 2.40 Å and 1 Ta at 2.42 Å"}, "shortest_distances_of_other_pairs_Å": {"Cr–Ta": 3.38, "Cr–Cr": 3.44, "Ta–Ta": 3.44}, "lowest_mixture_of_other_formulas": [{"formula": "CrTa2S6", "space_group": "C2/m", "share_of_atoms": 0.5, "formation_energy_eV_per_atom": -1.115, "structure_is_from": "Alexandria"}, {"formula": "Cr2S3", "space_group": "R-3", "share_of_atoms": 0.278, "formation_energy_eV_per_atom": -1.059, "structure_is_from": "the Materials Project"}, {"formula": "TaS3", "space_group": "P2_1/m", "share_of_atoms": 0.222, "formation_energy_eV_per_atom": -0.964, "structure_is_from": "the Materials Project"}], "energy_above_that_mixture_meV_per_atom": -6}, "structure": {"cell": {"a": 5.83, "b": 3.44, "c": 6.241, "beta": 107.82}, "sites": [["Cr", "1a", 0, 0, 0], ["Ta", "1e", 0.5, 0.5, 0], ["S", "2m", 0.2507, 0, 0.7572], ["S", "2n", 0.2375, 0.5, 0.2344]], "relaxed_in": "r²SCAN+rVV10", "before_relaxation": {"source": "a calculated one from the Alexandria database", "space_group": "P2/m", "cell": {"a": 5.81, "b": 3.434, "c": 6.898, "beta": 108.52}, "sites": [["Cr", "1a", 0, 0, 0], ["Ta", "1e", 0.5, 0.5, 0], ["S", "2m", 0.2433, 0, 0.776], ["S", "2n", 0.2389, 0.5, 0.2151]]}}, "notes_on_the_results": {"notes": ["The states at the Fermi level are averaged over about 0.1 eV. Its bands overlap so little that this average may be what gives it most of them, so they and the Sommerfeld coefficient are only rough.", "Through its 6 S, Cr shares edges with 2 Cr and 4 Ta. Through its 6 S, Ta shares edges with 4 Cr and 2 Ta.", "The strongest bonds, judged by their lengths, form layers, and the shortest contact between those is S–S at 3.62 Å.", "The crystal lies 12 meV per atom above another structure of this formula, one built by analogy in space group C2. That structure has a formation energy of −1.084 eV per atom and 19.7 Å³ per atom, and is listed with 6 atoms in its primitive cell. On its own mesh of k-points, that structure's gap is 0.8 eV in r²SCAN+rVV10 (a full calculation may find another magnetic order, and a gap that differs by about 1 eV).", "It has no gap, as the valence and conduction bands overlap, by at least 0.04 eV.", "With spin–orbit coupling it has no gap, as the valence and conduction bands overlap by at least 0.03 eV. Without it there is none, as they overlap by at least 0.04 eV. The two overlaps come from different k-points, so a change in them needn't all be the coupling's.", "Its bands, in r²SCAN+rVV10, touch or overlap only slightly, and that functional can close a real gap."]}, "run_times": {"relaxation_and_ground_state": ["The learned potential PET-OMat, first guess at the structure, which DFT may not use (6 atoms): 7 s on 4 vCPUs (Intel Xeon).", "r²SCAN+rVV10 single point, 2 runs (6 atoms): 8 s (384 k-points, light settings) and 12 s (72 k-points, spin-polarised) on 4 vCPUs (AMD EPYC).", "r²SCAN+rVV10 single point, 21 runs (spin-polarised, light settings): from 7 s (6 atoms, 384 k-points) to 18 s (24 atoms, 108 k-points) on 16 vCPUs (AMD EPYC), summing to 3.4 min.", "r²SCAN+rVV10 relaxation, 7 runs (spin-polarised): from 16 s (6 atoms, 320 k-points, 3 steps) to 33 s (6 atoms, 756 k-points, 5 steps) on 16 vCPUs (AMD EPYC), summing to 2.8 min.", "r²SCAN+rVV10 single point with band energies, 2 runs (12 atoms, 384 k-points, spin-polarised): 21 s (bands at 30 k-points) and 27 s (bands at 266 k-points) on 16 vCPUs (AMD EPYC).", "r²SCAN+rVV10 single point with density of states (12 atoms, 108 k-points, 864-point k-mesh for the density of states, spin-polarised): 22 s on 16 vCPUs (AMD EPYC).", "r²SCAN+rVV10+SOC single point with density of states (12 atoms, 108 k-points, 864-point k-mesh for the density of states): 3.1 min on 16 vCPUs (AMD EPYC).", "r²SCAN+rVV10+SOC single point with band energies (12 atoms, 108 k-points, bands at 16 k-points): 24 s on 16 vCPUs (AMD EPYC).", "Together these used 2.9 vCPU-hours."]}}